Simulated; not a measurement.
{"title": "The residual resistivity of amorphous Al5Mo", "composition, at.%": {"Al": 83.3, "Mo": 16.7}, "the perfect crystal": "Al5Mo (space group R-3c), R-3c (167)", "series": ["The residual resistivity of amorphous Mo–Al", "The residual resistivity of Al5Mo (space group R-3c) as it loses its order", "The residual resistivity of amorphous aluminides"], "method": "The Kubo–Greenwood formula, summed by our own script on the levels and velocities of plane-wave PAW DFT in VASP 6.6.1, in r²SCAN, PBEsol and LDA, all on structures that PBEsol relaxed at 400 eV on 2×2×2 k-points. Each method has one self-consistent run on each cell, on 8 other inequivalent k-points, at 400 eV, with a Gaussian smearing of 0.1 eV and the PBE PAW datasets Al and Mo. The runs have no spin, and no moments were tried. A periodic cell conducts perfectly by itself, so each one's conductivity, as a mean over directions, was summed with an added scattering rate η of 0.1 to 0.5 eV (a Lorentzian's half width), and fitted to 1/(ρ + aη) + cη. The result is the cells' mean ρ, and the extrapolation is our own. The atoms are at rest, so it leaves out phonons, as well as grain boundaries, surfaces, spin–orbit coupling and localisation beyond the cell.", "structures found by": "Three glasses of 138 atoms in a cube were quenched on the learned potential PET-MAD-XS, which has no spin, with every mass set to 40 u. Each random packing was held at 4200 K for 4 ps, cooled to 1260 K at a fixed volume, in 20 ps, and then further at zero pressure. The learned potential PET-MAD relaxed its atoms, and PBEsol then relaxed those and its volume. That is a far faster quench than any real one, and a deposited film may be less dense, differently ordered, partly crystalline or of several phases.", "our tests": "We haven't tested the size of the glass's cell, or the speed of its quench.", "lab check": "This method missed its lab check on glasses. r²SCAN (or PBEsol, for one with moments) was off by a factor of 1.5 on average, where our limit for passing is 1.35, against the measured resistivities of 14 amorphous alloys of transition metals with Si, Al or N. It was too low for 12 of them, and sevenfold too low for the richest in Si. It also put two of Ti with Si in the wrong order, among three pairs that differ only in composition. All were of two elements, only one had N, and none had Cu, Ru, Rh, Ir, B, C, O or two transition metals.", "results": {"r²SCAN": {"the residual resistivity, in µΩ·cm": 222, "the same from each cell alone, µΩ·cm": [187, 259, 220], "the same from η of 0.2 to 0.6 eV, µΩ·cm": 219, "states at the Fermi level, per eV and atom": 0.37, "the perfect crystal's states there": 0.25, "energy over the perfect crystal, eV per atom": 0.214}, "PBEsol": {"the residual resistivity, in µΩ·cm": 208, "the same from each cell alone, µΩ·cm": [178, 241, 205], "the same from η of 0.2 to 0.6 eV, µΩ·cm": 205, "states at the Fermi level, per eV and atom": 0.4, "the perfect crystal's states there": 0.26, "energy over the perfect crystal, eV per atom": 0.193}, "LDA": {"the residual resistivity, in µΩ·cm": 207, "the same from each cell alone, µΩ·cm": [177, 240, 204], "the same from η of 0.2 to 0.6 eV, µΩ·cm": 204, "states at the Fermi level, per eV and atom": 0.4, "the perfect crystal's states there": 0.26, "energy over the perfect crystal, eV per atom": 0.191}}, "the methods' range, as % of their mean": 7, "each element's rough share of the states at the Fermi level within the atoms' spheres, in r²SCAN, %": {"Al": 27, "Mo": 73}, "the relaxed cells, in PBEsol": {"density, g/cm³": 3.92, "the perfect crystal's density, g/cm³": 4.21, "swelling over the perfect crystal with as many atoms, % by volume (unsure by 0.5 points or more)": 7.4, "shortest and typical distance from an atom of the first element to the nearest of the second, Å": {"Mo–Mo": [2.59, 3.23], "Mo–Al": [2.45, 2.58], "Al–Al": [2.5, 2.63]}}, "the first cell": {"vectors, Å": [[13.098, 0.0, 0.0], [0.0, 13.098, 0.0], [0.0, 0.0, 13.098]], "atoms, Å": [["Al", 10.43, 3.66, 0.51], ["Al", 5.56, 5.77, 12.34], ["Al", 0.57, 11.17, 6.65], ["Al", 12.28, 7.73, 3.8], ["Al", 3.45, 12.04, 4.63], ["Al", 3.65, 2.86, 7.46], ["Al", 3.49, 8.21, 8.82], ["Al", 3.73, 7.7, 0.02], ["Al", 6.72, 7.94, 0.34], ["Al", 12.61, 9.44, 12.27], ["Al", 5.74, 12.23, 11.53], ["Al", 2.35, 6.29, 2.0], ["Al", 5.85, 1.73, 3.01], ["Al", 0.19, 12.72, 8.96], ["Al", 8.15, 0.12, 13.02], ["Al", 3.75, 3.62, 2.87], ["Al", 3.7, 10.48, 10.98], ["Al", 10.58, 0.79, 0.82], ["Al", 2.13, 9.81, 13.09], ["Al", 7.24, 6.68, 2.82], ["Al", 7.9, 8.13, 5.77], ["Al", 1.63, 8.76, 10.67], ["Al", 9.99, 4.01, 4.72], ["Al", 9.47, 6.0, 8.84], ["Al", 9.82, 11.34, 12.73], ["Al", 6.25, 13.07, 5.08], ["Al", 3.98, 1.57, 5.19], ["Al", 7.3, 11.01, 1.01], ["Al", 3.07, 13.07, 10.26], ["Al", 9.5, 6.42, 0.69], ["Al", 7.65, 4.11, 10.37], ["Al", 8.3, 0.11, 6.97], ["Al", 3.61, 0.9, 2.05], ["Al", 1.44, 1.31, 3.99], ["Al", 0.91, 3.55, 6.62], ["Al", 9.79, 11.47, 2.3], ["Al", 8.58, 7.42, 11.25], ["Al", 6.55, 4.13, 3.16], ["Al", 1.13, 8.63, 7.58], ["Al", 11.5, 12.0, 10.84], ["Al", 1.48, 6.06, 7.15], ["Al", 1.51, 6.7, 4.45], ["Al", 5.64, 10.13, 9.07], ["Al", 11.98, 10.07, 2.19], ["Al", 5.62, 8.27, 7.16], ["Al", 8.64, 8.89, 2.07], ["Al", 5.52, 6.48, 5.07], ["Al", 7.42, 9.94, 11.36], ["Al", 12.67, 2.65, 12.8], ["Al", 10.31, 1.87, 6.21], ["Al", 8.67, 12.46, 10.56], ["Al", 5.32, 8.33, 11.04], ["Al", 10.04, 3.16, 9.13], ["Al", 5.91, 3.69, 5.71], ["Al", 1.18, 4.06, 3.52], ["Al", 9.49, 12.78, 4.68], ["Al", 5.86, 9.15, 2.58], ["Al", 7.62, 10.68, 4.04], ["Al", 12.46, 0.33, 5.59], ["Al", 2.24, 10.97, 8.73], ["Al", 6.41, 12.58, 8.91], ["Al", 3.35, 12.21, 13.06], ["Al", 12.15, 7.22, 1.06], ["Al", 4.23, 5.79, 7.82], ["Al", 7.81, 0.14, 2.67], ["Al", 11.82, 8.87, 6.28], ["Al", 11.5, 11.12, 4.89], ["Al", 4.0, 12.89, 7.48], ["Al", 3.85, 10.21, 6.63], ["Al", 12.74, 2.2, 2.21], ["Al", 8.41, 10.69, 8.69], ["Al", 2.41, 4.53, 9.09], ["Al", 7.19, 6.06, 7.44], ["Al", 5.37, 11.85, 2.77], ["Al", 5.98, 6.21, 9.73], ["Al", 0.81, 6.37, 10.05], ["Al", 12.47, 5.4, 5.31], ["Al", 10.04, 9.12, 4.17], ["Al", 4.92, 5.96, 1.88], ["Al", 5.97, 3.76, 8.49], ["Al", 9.93, 5.04, 11.27], ["Al", 10.16, 1.92, 3.19], ["Al", 1.17, 8.6, 2.11], ["Al", 1.62, 0.84, 6.87], ["Al", 5.44, 3.17, 0.7], ["Al", 1.8, 9.36, 4.92], ["Al", 3.28, 4.78, 5.37], ["Al", 0.57, 4.8, 0.95], ["Al", 11.37, 7.5, 10.57], ["Al", 3.26, 10.37, 2.32], ["Al", 7.79, 4.52, 13.05], ["Al", 4.3, 3.9, 10.87], ["Al", 3.76, 7.95, 3.57], ["Al", 10.07, 6.6, 6.17], ["Al", 12.53, 9.95, 9.49], ["Al", 6.66, 1.9, 11.79], ["Al", 6.58, 10.87, 6.65], ["Al", 12.46, 11.98, 0.26], ["Al", 11.1, 11.4, 7.7], ["Al", 9.83, 6.64, 3.47], ["Al", 0.95, 11.54, 3.77], ["Al", 10.3, 0.57, 8.79], ["Al", 1.55, 2.13, 9.35], ["Al", 12.07, 6.62, 8.03], ["Al", 1.21, 0.07, 1.57], ["Al", 5.01, 1.64, 9.69], ["Al", 1.38, 0.96, 12.02], ["Al", 10.09, 8.67, 8.28], ["Al", 12.64, 4.11, 9.25], ["Al", 9.35, 2.15, 11.57], ["Al", 8.27, 3.38, 7.04], ["Al", 12.09, 1.64, 10.49], ["Al", 11.61, 4.68, 2.75], ["Al", 12.33, 5.31, 11.93], ["Al", 10.14, 8.79, 13.06], ["Mo", 2.0, 2.61, 1.01], ["Mo", 12.33, 2.8, 4.72], ["Mo", 7.91, 5.45, 5.09], ["Mo", 1.48, 3.98, 11.47], ["Mo", 3.28, 4.7, 0.13], ["Mo", 11.99, 12.86, 2.96], ["Mo", 8.93, 4.55, 2.38], ["Mo", 7.85, 1.65, 9.34], ["Mo", 3.31, 7.58, 6.14], ["Mo", 1.13, 11.43, 11.21], ["Mo", 7.58, 8.21, 8.97], ["Mo", 9.18, 10.45, 6.21], ["Mo", 9.99, 9.76, 10.7], ["Mo", 5.1, 10.1, 0.07], ["Mo", 7.91, 2.09, 4.61], ["Mo", 12.39, 1.88, 7.84], ["Mo", 5.73, 0.31, 0.71], ["Mo", 1.19, 7.01, 12.69], ["Mo", 3.43, 6.39, 10.74], ["Mo", 3.97, 1.69, 12.22], ["Mo", 8.14, 2.32, 1.24], ["Mo", 6.02, 1.52, 7.18], ["Mo", 10.96, 4.36, 7.11]]}, "run_times": ["melting and quenching, on the learned potential PET-MAD-XS, 3 runs (138 atoms): 640 to 673 s each on 4 vCPUs (Intel Xeon).", "relaxations with the learned potential PET-MAD, and not DFT, 4 runs (138 to 192 atoms): 23 to 51 s each on 4 vCPUs (AMD EPYC, Intel Xeon).", "PBEsol relaxation, in VASP, 5 runs (138 to 192 atoms): 436 to 1,501 s each on 32 vCPUs (AMD EPYC, Intel Xeon).", "r²SCAN single point with optical matrix elements, in VASP, 6 runs (138 to 192 atoms): 421 to 705 s each on 32 vCPUs (AMD EPYC, Intel Xeon).", "PBEsol single point with optical matrix elements, in VASP, 6 runs (138 to 192 atoms): 344 to 675 s each on 32 vCPUs (AMD EPYC, Intel Xeon).", "LDA single point with optical matrix elements, in VASP, 6 runs (138 to 192 atoms): 362 to 836 s each on 32 vCPUs (AMD EPYC, Intel Xeon)."]}